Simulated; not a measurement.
{"formula": "BaGaBi2", "space_group": "P4/mmm", "property": "relaxed structure and formation energy", "method": {"name": "r²SCAN+rVV10", "program": "our DFT code"}, "notes": ["A learned potential took the relaxation's first steps, and DFT finished it. No distortion of lower symmetry was looked for, except any that an order of spins or orbitals brings, so the crystal may be unstable against one.", "The values with spin–orbit coupling rest on a further run, with no atom moved. All the others leave it out. In our tests on six compounds, our DFT code and VASP differed by 0.01 eV per atom on average in the coupling's effect on the formation energy.", "The hull is built from a list of measured and predicted phases of these elements, in the same method. Most of those were relaxed by a learned potential and then loosely by DFT, which in a few left the potential's cell as it was.", "Without spin–orbit coupling, which lowers free atoms of Tl, Pb, Bi and Po, the cohesive energy is too high.", "The states at the Fermi level are averaged over about 0.1 eV.", "The formation energy is relative to bcc Ba, α-Ga and rhombohedral Bi."], "structure": {"cell": {"a": 4.926, "c": 5.139}, "sites": [["Ba", "1a", 0, 0, 0], ["Ga", "1c", 0.5, 0.5, 0], ["Bi", "2e", 0, 0.5, 0.5]], "relaxed_in": "r²SCAN+rVV10", "before_relaxation": {"source": "a calculated one from the Alexandria database", "space_group": "P4/mmm", "cell": {"a": 5.003, "c": 5.186}, "sites": [["Ba", "1a", 0, 0, 0], ["Ga", "1c", 0.5, 0.5, 0], ["Bi", "2e", 0, 0.5, 0.5]]}}, "values": {"formation_energy_eV_per_atom": -0.459, "energy_above_hull_meV_per_atom": 182, "cohesive_energy_eV_per_atom": 3.05, "band_gap_eV": 0.0, "states_at_fermi_level_per_eV_per_atom": 0.4, "unenhanced_sommerfeld_coefficient_mJ_per_K2_per_mol_of_atoms": 0.94, "density_g_per_cm3": 8.32, "volume_Å3_per_atom": 31.18, "magnetic_order": "none", "formation_energy_with_spin_orbit_eV_per_atom": -0.488, "band_gap_with_spin_orbit_eV": 0.0, "states_at_fermi_level_with_spin_orbit_per_eV_per_atom": 0.31, "dimensions_of_bonding": 3, "is_polar": false, "nearest_neighbours_Å": {"Ba–Ga": 3.48, "Bi–Bi": 3.48}, "neighbours": {"Ba": "4 Ga at 3.48 Å and 8 Bi at 3.56 Å [cuboctahedron]", "Ga": "4 Ba at 3.48 Å and 8 Bi at 3.56 Å [cuboctahedron]", "Bi": "4 Bi at 3.48 Å, 4 Ba at 3.56 Å and 4 Ga at 3.56 Å"}, "lowest_mixture_of_other_formulas": [{"formula": "BaGa2Bi2", "space_group": "Pnma", "share_of_atoms": 0.625, "formation_energy_eV_per_atom": -0.536, "structure_is_by_analogy": true}, {"formula": "BaBi2", "space_group": "P2_1/m", "share_of_atoms": 0.375, "formation_energy_eV_per_atom": -0.817, "structure_is_by_analogy": true}], "energy_above_that_mixture_meV_per_atom": 182}, "notes_on_the_results": {"notes": ["Another structure of this formula, one from Alexandria in space group C2/c, lies 130 meV per atom below the crystal. That structure has a formation energy of −0.590 eV per atom and 32.2 Å³ per atom, and is listed with 8 atoms in its primitive cell. On its own mesh of k-points, that structure's gap is zero in r²SCAN+rVV10.", "No moments survive from a start with parallel spins."], "on_the_method": {"known_error": "On compounds with a large volume per atom in our tests, it missed measured formation enthalpies by 0.06 eV per atom and volumes by 1.7% on average. Its competing phases and elements may have used any of our builds. Put on one zero, their energies agreed within 0.13 meV per atom in nine of ten, but about one magnetic run in fifty ended in another state."}}, "run_times": {"relaxation_and_ground_state": ["The learned potential PET-MAD, first guess at the structure, which DFT may not use (4 atoms): 8 s on 4 vCPUs (AMD EPYC).", "Our DFT code, r²SCAN+rVV10 single point, 3 runs (4 atoms): from 6 s (250 k-points, light settings) to 13 s (5×5×5 k-mesh, spin-polarised) on 4 vCPUs (Intel Xeon), summing to 28 s.", "Our DFT code, r²SCAN+rVV10 relaxation (4 atoms, 288 k-points, 5 steps): 13 s on 4 vCPUs (Intel Xeon).", "Our DFT code, r²SCAN+rVV10 relaxation (4 atoms, 1,694 k-points, 4 steps): 11 s on 16 vCPUs (Intel Xeon).", "Our DFT code, r²SCAN+rVV10 single point with band energies (4 atoms, 360 k-points, bands at 165 k-points): 18 s on 4 vCPUs (Intel Xeon).", "Our DFT code, r²SCAN+rVV10 single point with density of states (4 atoms, 1,296 k-points): 25 s on 4 vCPUs (Intel Xeon).", "Our DFT code, r²SCAN+rVV10+SOC single point with density of states (4 atoms, 1,296 k-points): 29 s on 16 vCPUs (Intel Xeon).", "Together these used 17 vCPU-minutes."]}}